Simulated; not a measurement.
{"formula": "K6EuI8", "space_group": "Fm-3m", "property": "electric field gradients and quadrupole couplings", "method": {"name": "r²SCAN+rVV10", "program": "dft", "known_error": "In our tests on 74 crystals, none a known magnet or with a U, 83 quadrupole couplings lay typically 10% from the measured ones, but small ones can be far off, and in four salts with nearly degenerate d orbitals Fe's Mössbauer splittings were mostly 1.6 to 3 times too large."}, "notes": ["The gradients are for atoms at rest. Vzz is the tensor's principal value of largest size. A coupling is the size of eQVzz/h, for the isotope's tabulated quadrupole moment Q (Stone, IAEA, INDC(NDS)-0833, 2021). A site's number counts its element's sites in the structure's order.", "Spin–orbit coupling is left out, which can move the gradients at and beside Eu and I. In our tests it moved some heavy elements' by next to nothing, and Bi's in Bi₂Se₃ by over half.", "The gradients are those of the magnetic state, whose order, uneven filling of the orbitals or slight distortion can give a site a gradient or an asymmetry that the structure's symmetry forbids. Where it makes a site's atoms differ, the largest is given. An NQR line leaves out the hyperfine field of that order, which would split it.", "The remaining notes are on the crystal's structure and ground state.", "r²SCAN can make the volume of a compound of divalent Eu 5% too small.", "r²SCAN puts europium's filled 4f states too high, so the real gap may be much wider than r²SCAN's.", "With spin–orbit coupling a gap in r²SCAN+rVV10 is usually too narrow, so it needn't be nearer the real one than the gap without.", "r²SCAN+rVV10 can choose the wrong magnetic order, or give one to a crystal that really has none."], "caution": "The crystal's structure or ground state is in some doubt; see the notes after the results.", "structure": {"cell": {"a": 13.953}, "sites": [["K", "24d", 0, 0.25, 0.25], ["Eu", "4a", 0, 0, 0], ["I", "8c", 0.25, 0.25, 0.25], ["I", "24e", 0.2338, 0, 0]], "relaxed_in": "r²SCAN+rVV10", "starting_structure": "a guess, made by putting other elements into another crystal's structure, and relaxing or resizing it with learned potentials"}, "values": {"sites": {"K": {"Vzz_1e21_V_per_m2": 0.32, "asymmetry": 0.61, "isotope": "39K", "quadrupole_coupling_size_MHz": 0.468, "highest_NQR_line_MHz": 0.248}, "Eu": {"Vzz_1e21_V_per_m2": 0.0}, "I1": {"Vzz_1e21_V_per_m2": 0.0}, "I2": {"Vzz_1e21_V_per_m2": 2.22, "asymmetry": 0.0, "Vzz_axis": "along ⟨100⟩ (towards a neighbouring Eu)", "isotope": "127I", "quadrupole_coupling_size_MHz": 37.0, "highest_NQR_line_MHz": 11.1}}}, "ground_state": {"method": "r²SCAN+rVV10", "program": "dft", "energy_above_hull_meV_per_atom": 8, "magnetic_order": "ferromagnetic", "kind_of_order_is_decided_in_this_method": false}, "notes_on_the_results": {"notes": ["By Löwdin's projections, I2's p orbital along the axis of Vzz holds 1.85 electrons, and the two across it 1.89 each on average. These counts move charge from anions to cations, so they compare only between sites with like neighbours, and to about 0.03 electron. In our tests an imbalance of under 0.2 electron followed the gradient poorly.", "The remaining notes are on the crystal's structure and ground state.", "The magnetic order is undecided, since the lowest states are too close to rank with confidence. The spins lie 9.9 Å or more apart and hardly couple, so they would be paramagnetic at all but the lowest temperatures."]}, "run_times": {"this_property": ["r²SCAN+rVV10 single point with electric field gradients (15 atoms, 4×4×4 k-mesh, spin-polarised): 31 s on 16 vCPUs (Intel Xeon).", "r²SCAN+rVV10 single point (15 atoms, 4×4×4 k-mesh, spin-polarised): 47 s on 16 vCPUs (Intel Xeon).", "Together these used 21 vCPU-minutes."]}}